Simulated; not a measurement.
{"material": "amorphous Ti₀.₇Ca₀.₃O₁.₇ on 4H-SiC", "family": "amorphous insulators on GaN and silicon carbide", "design": {"channel": "4H-SiC", "host": "Ti", "guest": "Ca", "share": 0.3, "nitrogen": 0}, "what": "one periodic stack of amorphous Ti₀.₇Ca₀.₃O₁.₇ and 4H-SiC(0001), with two interfaces", "formula": "Ca11Ti26C120H24O75Si120", "method": "Quenched from the melt with the learned potential PET-MAD, and partly relaxed in r²SCAN with the channel's inner planes held. The barriers use this stack's line-up, HSE06 edges for the channel, and dielectric-dependent PBE0 edges for the vibrating glass. The channel is two mirrored halves, whose backs are capped with hydrogen and face each other across a gap.", "check_against_measurements": {"summary": "Barriers for holes were compared with 18 photoemission values from three groups, mostly of simple oxides on GaN. A change of insulator within one group's values was 0.63 eV off, against 1.03 eV for predicting no change, but among the metal oxides alone it was hardly better than predicting no change. Barriers for electrons failed the same check (1.6 eV off, no better than no change), and oxynitrides, the interface's own dipole and the other properties are unchecked.", "properties": {"barrier for holes": {"bar": "missed, with an error in a change of 0.63 eV, where 0.5 was allowed and predicting no change gives 1.03", "least_change_taken_as_resolved": "0.65 eV"}}, "failed": {"barrier for electrons": "an error in a change of 1.63 eV, against a bar of 0.50 and 1.60 for predicting no change"}}, "known_limit": "Against 12 measured cases on GaN and SiC, ten of this method's conduction edges were within about 0.8 eV, as often high as low. MgO's was about 3 eV too low, and that of an oxide of Al and Ti 1.5 eV too high. So a change in the barrier for electrons between insulators was no better than predicting none.", "caveats": ["By our own rule, a cell is partly crystallised if its cations' strongest Bragg peak is over half a perfect crystal's. Glassy ones have 0.15 to 0.4 of it, and some lie between.", "The hybrid's gaps of these glasses can miss those of real films by about 2 eV either way. Silica's is 9.9 eV against a measured 8.9 (Afanas'ev and Stesmans, 2000), and MgO's barriers on GaN are 2.3 eV for holes and 0.1 for electrons, against a measured 1.2 and 2.8 (Supardan and colleagues, 2019)."], "quench_ps": 14.1, "partly_crystallised": false, "strongest_bragg_peak_of_the_cations": 0.323, "barriers_ev": {"electrons": -0.251, "holes": 2.216}, "r2scan_gap_at_one_k_point_ev": 1.171, "largest_force_left_ev_angstrom": 0.054, "structure_from_learned_potential": {"lattice_angstrom": [[9.228, 5.328, 0.0], [-9.228, 5.328, 0.0], [0.0, 0.0, 44.293]], "sites_fractional": [["Si", 0.998, 0.5014, 0.6184], ["Si", 0.1667, 0.83, 0.6165], ["Si", 0.997, 0.0007, 0.6179], ["Si", 0.1641, 0.333, 0.62], ["Si", 0.3338, 0.6676, 0.6187], ["Si", 0.3274, 0.1606, 0.6197], ["Si", 0.4962, 0.4972, 0.6208], ["Si", 0.663, 0.8323, 0.6184], ["Si", 0.4998, 0.9982, 0.6188], ["Si", 0.6625, 0.3301, 0.6194], ["Si", 0.8313, 0.6661, 0.619], ["Si", 0.827, 0.1666, 0.6188], ["C", 0.1663, 0.6636, 0.6035], ["C", 0.3335, 0.9985, 0.6046], ["C", 0.1646, 0.1668, 0.6051], ["C", 0.3302, 0.4987, 0.6055], ["C", 0.4989, 0.8329, 0.604], ["C", 0.4953, 0.3293, 0.6058], ["C", 0.665, 0.6662, 0.6054], ["C", 0.8298, 0.0002, 0.6045], ["C", 0.6631, 0.1655, 0.6042], ["C", 0.8292, 0.4985, 0.6049], ["C", 0.9985, 0.8335, 0.6046], ["C", 0.9967, 0.3322, 0.6057], ["Si", 0.1668, 0.6658, 0.5614], ["Si", 0.334, 0.0002, 0.5619], ["Si", 0.1667, 0.1672, 0.5621], ["Si", 0.3326, 0.4996, 0.5625], ["Si", 0.4999, 0.8333, 0.5617], ["Si", 0.4991, 0.3325, 0.5627], ["Si", 0.6663, 0.6665, 0.5624], ["Si", 0.8324, 0.0, 0.5618], ["Si", 0.666, 0.1665, 0.5618], ["Si", 0.8322, 0.4996, 0.5621], ["Si", 0.9993, 0.8333, 0.5618], ["Si", 0.9995, 0.3332, 0.5624], ["C", 0.1667, 0.5, 0.5478], ["C", 0.3333, 0.8333, 0.5478], ["C", 0.1667, 1.0, 0.5478], ["C", 0.3333, 0.3333, 0.5478], ["C", 0.5, 0.6667, 0.5478], ["C", 0.5, 0.1667, 0.5478], ["C", 0.6667, 0.5, 0.5478], ["C", 0.8333, 0.8333, 0.5478], ["C", 0.6667, 1.0, 0.5478], ["C", 0.8333, 0.3333, 0.5478], ["C", 0.0, 0.6667, 0.5478], ["C", 0.0, 0.1667, 0.5478], ["Si", 0.1667, 0.5, 0.505], ["Si", 0.3333, 0.8333, 0.505], ["Si", 0.1667, 1.0, 0.505], ["Si", 0.3333, 0.3333, 0.505], ["Si", 0.5, 0.6667, 0.505], ["Si", 0.5, 0.1667, 0.505], ["Si", 0.6667, 0.5, 0.505], ["Si", 0.8333, 0.8333, 0.505], ["Si", 0.6667, 1.0, 0.505], ["Si", 0.8333, 0.3333, 0.505], ["Si", 0.0, 0.6667, 0.505], ["Si", 0.0, 0.1667, 0.505], ["C", 0.1667, 0.6667, 0.4908], ["C", 0.3333, 0.0, 0.4908], ["C", 0.1667, 0.1667, 0.4908], ["C", 0.3333, 0.5, 0.4908], ["C", 0.5, 0.8333, 0.4908], ["C", 0.5, 0.3333, 0.4908], ["C", 0.6667, 0.6667, 0.4908], ["C", 0.8333, 0.0, 0.4908], ["C", 0.6667, 0.1667, 0.4908], ["C", 0.8333, 0.5, 0.4908], ["C", 0.0, 0.8333, 0.4908], ["C", 0.0, 0.3333, 0.4908], ["Si", 0.1667, 0.6667, 0.4482], ["Si", 0.3333, 0.0, 0.4482], ["Si", 0.1667, 0.1667, 0.4482], ["Si", 0.3333, 0.5, 0.4482], ["Si", 0.5, 0.8333, 0.4482], ["Si", 0.5, 0.3333, 0.4482], ["Si", 0.6667, 0.6667, 0.4482], ["Si", 0.8333, 0.0, 0.4482], ["Si", 0.6667, 0.1667, 0.4482], ["Si", 0.8333, 0.5, 0.4482], ["Si", 0.0, 0.8333, 0.4482], ["Si", 0.0, 0.3333, 0.4482], ["C", 1.0, 0.5, 0.4341], ["C", 0.1667, 0.8333, 0.4341], ["C", 0.0, 0.0, 0.4341], ["C", 0.1667, 0.3333, 0.4341], ["C", 0.3333, 0.6667, 0.4341], ["C", 0.3333, 0.1667, 0.4341], ["C", 0.5, 0.5, 0.4341], ["C", 0.6667, 0.8333, 0.4341], ["C", 0.5, 1.0, 0.4341], ["C", 0.6667, 0.3333, 0.4341], ["C", 0.8333, 0.6667, 0.4341], ["C", 0.8333, 0.1667, 0.4341], ["Si", 1.0, 0.5, 0.3913], ["Si", 0.1667, 0.8333, 0.3913], ["Si", 0.0, 0.0, 0.3913], ["Si", 0.1667, 0.3333, 0.3913], ["Si", 0.3333, 0.6667, 0.3913], ["Si", 0.3333, 0.1667, 0.3913], ["Si", 0.5, 0.5, 0.3913], ["Si", 0.6667, 0.8333, 0.3913], ["Si", 0.5, 1.0, 0.3913], ["Si", 0.6667, 0.3333, 0.3913], ["Si", 0.8333, 0.6667, 0.3913], ["Si", 0.8333, 0.1667, 0.3913], ["C", 0.1667, 0.6667, 0.3771], ["C", 0.3333, 0.0, 0.3771], ["C", 0.1667, 0.1667, 0.3771], ["C", 0.3333, 0.5, 0.3771], ["C", 0.5, 0.8333, 0.3771], ["C", 0.5, 0.3333, 0.3771], ["C", 0.6667, 0.6667, 0.3771], ["C", 0.8333, 0.0, 0.3771], ["C", 0.6667, 0.1667, 0.3771], ["C", 0.8333, 0.5, 0.3771], ["C", 0.0, 0.8333, 0.3771], ["C", 0.0, 0.3333, 0.3771], ["H", 0.1667, 0.6667, 0.3529], ["H", 0.3333, 0.0, 0.3529], ["H", 0.1667, 0.1667, 0.3529], ["H", 0.3333, 0.5, 0.3529], ["H", 0.5, 0.8333, 0.3529], ["H", 0.5, 0.3333, 0.3529], ["H", 0.6667, 0.6667, 0.3529], ["H", 0.8333, 0.0, 0.3529], ["H", 0.6667, 0.1667, 0.3529], ["H", 0.8333, 0.5, 0.3529], ["H", 0.0, 0.8333, 0.3529], ["H", 0.0, 0.3333, 0.3529], ["Si", 0.9972, 0.5043, 0.9987], ["Si", 0.1617, 0.8383, 0.0008], ["Si", 0.9955, 0.0037, 0.0025], ["Si", 0.1692, 0.3417, 0.9979], ["Si", 0.3363, 0.6714, 0.9994], ["Si", 0.3274, 0.1666, 0.9993], ["Si", 0.496, 0.5006, 0.998], ["Si", 0.6656, 0.8353, 0.0013], ["Si", 0.5003, 0.9996, 0.9993], ["Si", 0.6688, 0.3379, 0.9987], ["Si", 0.83, 0.6683, 0.0006], ["Si", 0.8343, 0.1678, 0.0002], ["C", 0.1664, 0.6706, 0.0128], ["C", 0.3328, 0.0026, 0.0135], ["C", 0.1655, 0.1721, 0.0141], ["C", 0.3337, 0.5041, 0.0139], ["C", 0.4991, 0.8352, 0.0151], ["C", 0.4975, 0.3335, 0.0125], ["C", 0.6628, 0.6658, 0.0139], ["C", 0.8304, 0.0016, 0.0159], ["C", 0.6663, 0.1691, 0.0131], ["C", 0.8327, 0.5027, 0.0146], ["C", 0.996, 0.8356, 0.0152], ["C", 0.001, 0.3385, 0.013], ["Si", 0.1666, 0.6671, 0.0562], ["Si", 0.3336, 0.0007, 0.0565], ["Si", 0.167, 0.1685, 0.0567], ["Si", 0.3336, 0.5007, 0.0564], ["Si", 0.4997, 0.8334, 0.057], ["Si", 0.4995, 0.3334, 0.056], ["Si", 0.6654, 0.6659, 0.0566], ["Si", 0.8326, 0.0002, 0.0576], ["Si", 0.6666, 0.1671, 0.0562], ["Si", 0.8333, 0.5001, 0.0568], ["Si", 0.9991, 0.8333, 0.0574], ["Si", 0.0005, 0.3346, 0.0561], ["C", 0.1667, 0.5, 0.0709], ["C", 0.3333, 0.8333, 0.0709], ["C", 0.1667, 1.0, 0.0709], ["C", 0.3333, 0.3333, 0.0709], ["C", 0.5, 0.6667, 0.0709], ["C", 0.5, 0.1667, 0.0709], ["C", 0.6667, 0.5, 0.0709], ["C", 0.8333, 0.8333, 0.0709], ["C", 0.6667, 1.0, 0.0709], ["C", 0.8333, 0.3333, 0.0709], ["C", 0.0, 0.6667, 0.0709], ["C", 0.0, 0.1667, 0.0709], ["Si", 0.1667, 0.5, 0.1137], ["Si", 0.3333, 0.8333, 0.1137], ["Si", 0.1667, 1.0, 0.1137], ["Si", 0.3333, 0.3333, 0.1137], ["Si", 0.5, 0.6667, 0.1137], ["Si", 0.5, 0.1667, 0.1137], ["Si", 0.6667, 0.5, 0.1137], ["Si", 0.8333, 0.8333, 0.1137], ["Si", 0.6667, 1.0, 0.1137], ["Si", 0.8333, 0.3333, 0.1137], ["Si", 0.0, 0.6667, 0.1137], ["Si", 0.0, 0.1667, 0.1137], ["C", 0.1667, 0.6667, 0.1279], ["C", 0.3333, 0.0, 0.1279], ["C", 0.1667, 0.1667, 0.1279], ["C", 0.3333, 0.5, 0.1279], ["C", 0.5, 0.8333, 0.1279], ["C", 0.5, 0.3333, 0.1279], ["C", 0.6667, 0.6667, 0.1279], ["C", 0.8333, 0.0, 0.1279], ["C", 0.6667, 0.1667, 0.1279], ["C", 0.8333, 0.5, 0.1279], ["C", 0.0, 0.8333, 0.1279], ["C", 0.0, 0.3333, 0.1279], ["Si", 0.1667, 0.6667, 0.1705], ["Si", 0.3333, 0.0, 0.1705], ["Si", 0.1667, 0.1667, 0.1705], ["Si", 0.3333, 0.5, 0.1705], ["Si", 0.5, 0.8333, 0.1705], ["Si", 0.5, 0.3333, 0.1705], ["Si", 0.6667, 0.6667, 0.1705], ["Si", 0.8333, 0.0, 0.1705], ["Si", 0.6667, 0.1667, 0.1705], ["Si", 0.8333, 0.5, 0.1705], ["Si", 0.0, 0.8333, 0.1705], ["Si", 0.0, 0.3333, 0.1705], ["C", 1.0, 0.5, 0.1846], ["C", 0.1667, 0.8333, 0.1846], ["C", 0.0, 0.0, 0.1846], ["C", 0.1667, 0.3333, 0.1846], ["C", 0.3333, 0.6667, 0.1846], ["C", 0.3333, 0.1667, 0.1846], ["C", 0.5, 0.5, 0.1846], ["C", 0.6667, 0.8333, 0.1846], ["C", 0.5, 1.0, 0.1846], ["C", 0.6667, 0.3333, 0.1846], ["C", 0.8333, 0.6667, 0.1846], ["C", 0.8333, 0.1667, 0.1846], ["Si", 1.0, 0.5, 0.2274], ["Si", 0.1667, 0.8333, 0.2274], ["Si", 0.0, 0.0, 0.2274], ["Si", 0.1667, 0.3333, 0.2274], ["Si", 0.3333, 0.6667, 0.2274], ["Si", 0.3333, 0.1667, 0.2274], ["Si", 0.5, 0.5, 0.2274], ["Si", 0.6667, 0.8333, 0.2274], ["Si", 0.5, 1.0, 0.2274], ["Si", 0.6667, 0.3333, 0.2274], ["Si", 0.8333, 0.6667, 0.2274], ["Si", 0.8333, 0.1667, 0.2274], ["C", 0.1667, 0.6667, 0.2416], ["C", 0.3333, 0.0, 0.2416], ["C", 0.1667, 0.1667, 0.2416], ["C", 0.3333, 0.5, 0.2416], ["C", 0.5, 0.8333, 0.2416], ["C", 0.5, 0.3333, 0.2416], ["C", 0.6667, 0.6667, 0.2416], ["C", 0.8333, 0.0, 0.2416], ["C", 0.6667, 0.1667, 0.2416], ["C", 0.8333, 0.5, 0.2416], ["C", 0.0, 0.8333, 0.2416], ["C", 0.0, 0.3333, 0.2416], ["H", 0.1667, 0.6667, 0.2658], ["H", 0.3333, 0.0, 0.2658], ["H", 0.1667, 0.1667, 0.2658], ["H", 0.3333, 0.5, 0.2658], ["H", 0.5, 0.8333, 0.2658], ["H", 0.5, 0.3333, 0.2658], ["H", 0.6667, 0.6667, 0.2658], ["H", 0.8333, 0.0, 0.2658], ["H", 0.6667, 0.1667, 0.2658], ["H", 0.8333, 0.5, 0.2658], ["H", 0.0, 0.8333, 0.2658], ["H", 0.0, 0.3333, 0.2658], ["O", 0.633, 0.5719, 0.7729], ["Ti", 0.536, 0.8554, 0.9377], ["O", 0.5127, 0.1329, 0.8689], ["O", 0.9443, 0.1627, 0.708], ["O", 0.2261, 0.9606, 0.9084], ["Ti", 0.8413, 0.6744, 0.7636], ["O", 0.0992, 0.8689, 0.7003], ["O", 0.1451, 0.852, 0.964], ["O", 0.2238, 0.1952, 0.7109], ["Ti", 0.8783, 0.4337, 0.8211], ["O", 0.5957, 0.8827, 0.8613], ["O", 0.8052, 0.6154, 0.7267], ["Ti", 0.2674, 0.0626, 0.695], ["O", 0.7217, 0.2967, 0.7218], ["Ca", 0.2703, 0.6817, 0.8099], ["O", 0.623, 0.7366, 0.817], ["O", 0.6284, 0.9461, 0.7707], ["Ca", 0.9695, 0.425, 0.7498], ["Ca", 0.1869, 0.7138, 0.9304], ["O", 0.0462, 0.7924, 0.7679], ["O", 0.5146, 0.2649, 0.7701], ["O", 0.2988, 0.1283, 0.6561], ["Ti", 0.7575, 0.0981, 0.7975], ["O", 0.0399, 0.6088, 0.7117], ["Ca", 0.4984, 0.0533, 0.7497], ["O", 0.9682, 0.658, 0.9103], ["O", 0.9284, 0.8914, 0.8339], ["Ti", 0.142, 0.9994, 0.9403], ["O", 0.8137, 0.8912, 0.7081], ["O", 0.8259, 0.0611, 0.8312], ["O", 0.0071, 0.0036, 0.9125], ["O", 0.3647, 0.5907, 0.8494], ["Ti", 0.1331, 0.2882, 0.6975], ["O", 0.5424, 0.4271, 0.8566], ["Ti", 0.3561, 0.4192, 0.8558], ["O", 0.3379, 0.8106, 0.7126], ["O", 0.1884, 0.3631, 0.9612], ["Ti", 0.4272, 0.7511, 0.877], ["O", 0.7201, 0.2381, 0.8106], ["O", 0.6668, 0.8416, 0.9647], ["O", 0.1638, 0.8122, 0.6528], ["Ti", 0.79, 0.9999, 0.7378], ["O", 0.8079, 0.1561, 0.6563], ["Ca", 0.0882, 0.1304, 0.8284], ["O", 0.913, 0.3666, 0.8591], ["Ti", 0.1529, 0.7821, 0.7318], ["O", 0.6817, 0.356, 0.9622], ["Ti", 0.641, 0.4008, 0.7443], ["Ti", 0.2034, 0.9739, 0.7807], ["Ti", 0.8834, 0.0631, 0.9331], ["O", 0.15, 0.3041, 0.863], ["O", 0.48, 0.4895, 0.9609], ["O", 0.2698, 0.9917, 0.7414], ["Ti", 0.3261, 0.6354, 0.7343], ["O", 0.7061, 0.4454, 0.9069], ["O", 0.8268, 0.6641, 0.9636], ["Ca", 0.645, 0.6242, 0.6916], ["O", 0.993, 0.0077, 0.9657], ["O", 0.0435, 0.4818, 0.8043], ["Ti", 0.8341, 0.0057, 0.676], ["O", 0.9903, 0.5198, 0.9616], ["O", 0.9803, 0.0057, 0.655], ["O", 0.6633, 0.8448, 0.6565], ["O", 0.5003, 0.9812, 0.9627], ["O", 0.3495, 0.6789, 0.9621], ["Ti", 0.0544, 0.3723, 0.8844], ["Ti", 0.6072, 0.7256, 0.7776], ["O", 0.1557, 0.3287, 0.6574], ["O", 0.9354, 0.22, 0.9073], ["O", 0.3309, 0.337, 0.8198], ["O", 0.7056, 0.9765, 0.9156], ["O", 0.8442, 0.6689, 0.6567], ["O", 0.3592, 0.9784, 0.7969], ["O", 0.3561, 0.6944, 0.6557], ["Ca", 0.7198, 0.1281, 0.8753], ["O", 0.4981, 0.7072, 0.7115], ["Ca", 0.3465, 0.3455, 0.7643], ["O", 0.8489, 0.5681, 0.842], ["Ca", 0.4731, 0.2178, 0.8226], ["O", 0.2057, 0.6737, 0.7588], ["O", 0.8466, 0.1568, 0.9641], ["Ti", 0.3373, 0.9778, 0.8729], ["O", 0.2937, 0.7969, 0.8559], ["Ti", 0.4748, 0.8295, 0.683], ["O", 0.5103, 0.9942, 0.6563], ["O", 0.5161, 0.4231, 0.7235], ["Ca", 0.4938, 0.3051, 0.9295], ["Ti", 0.7522, 0.8489, 0.8451], ["O", 0.6622, 0.3112, 0.6564], ["O", 0.7491, 0.7274, 0.8763], ["Ti", 0.3362, 0.4956, 0.933], ["Ti", 0.8473, 0.5397, 0.9387], ["O", 0.6549, 0.0115, 0.7074], ["O", 0.4979, 0.4986, 0.6563], ["O", 0.9995, 0.5218, 0.655], ["O", 0.4624, 0.1218, 0.7011], ["O", 0.1959, 0.4417, 0.7251], ["O", 0.8855, 0.1665, 0.7664], ["O", 0.3031, 0.1512, 0.9615], ["O", 0.2311, 0.0281, 0.8493], ["O", 0.1739, 0.1207, 0.7829], ["Ti", 0.645, 0.1848, 0.6863], ["Ti", 0.7178, 0.5425, 0.8719], ["O", 0.7975, 0.8468, 0.7629], ["O", 0.4788, 0.681, 0.9129], ["O", 0.4135, 0.8743, 0.907], ["O", 0.8267, 0.4976, 0.7766], ["Ti", 0.0094, 0.6796, 0.6752], ["Ca", 0.0117, 0.8422, 0.8765], ["O", 0.1911, 0.5228, 0.9071], ["O", 0.3592, 0.39, 0.9043], ["O", 0.4049, 0.6184, 0.7702]]}, "structure_after_r2scan": {"lattice_angstrom": [[9.228, 5.328, 0.0], [-9.228, 5.328, 0.0], [0.0, 0.0, 44.293]], "sites_fractional": [["Si", 0.9999, 0.5012, 0.6184], ["Si", 0.1675, 0.8292, 0.6165], ["Si", 0.9992, 1.0, 0.6176], ["Si", 0.1665, 0.3326, 0.6198], ["Si", 0.3355, 0.6672, 0.6183], ["Si", 0.3295, 0.1599, 0.6197], ["Si", 0.498, 0.4963, 0.6208], ["Si", 0.6655, 0.8316, 0.618], ["Si", 0.5018, 0.9973, 0.6186], ["Si", 0.6648, 0.3295, 0.6192], ["Si", 0.8341, 0.6654, 0.6189], ["Si", 0.8294, 0.1663, 0.6188], ["C", 0.1678, 0.6634, 0.6034], ["C", 0.3349, 0.9976, 0.6047], ["C", 0.1667, 0.1664, 0.6051], ["C", 0.3322, 0.4984, 0.6054], ["C", 0.501, 0.8323, 0.6038], ["C", 0.4973, 0.3288, 0.6059], ["C", 0.6669, 0.6653, 0.6055], ["C", 0.8318, 0.9999, 0.6044], ["C", 0.6652, 0.165, 0.6042], ["C", 0.831, 0.4978, 0.6048], ["C", 0.0001, 0.8331, 0.6044], ["C", 0.9989, 0.3322, 0.6059], ["Si", 0.167, 0.6656, 0.5614], ["Si", 0.3342, 1.0, 0.5619], ["Si", 0.1671, 0.167, 0.5621], ["Si", 0.3329, 0.4995, 0.5624], ["Si", 0.5002, 0.8332, 0.5615], ["Si", 0.4993, 0.3323, 0.5627], ["Si", 0.6667, 0.6662, 0.5624], ["Si", 0.8327, 1.0, 0.5617], ["Si", 0.6662, 0.1663, 0.5618], ["Si", 0.8324, 0.4994, 0.5621], ["Si", 0.9996, 0.8332, 0.5617], ["Si", 0.9999, 0.3332, 0.5624], ["C", 0.1667, 0.5, 0.5478], ["C", 0.3333, 0.8333, 0.5478], ["C", 0.1667, 1.0, 0.5478], ["C", 0.3333, 0.3333, 0.5478], ["C", 0.5, 0.6667, 0.5478], ["C", 0.5, 0.1667, 0.5478], ["C", 0.6667, 0.5, 0.5478], ["C", 0.8333, 0.8333, 0.5478], ["C", 0.6667, 1.0, 0.5478], ["C", 0.8333, 0.3333, 0.5478], ["C", 0.0, 0.6667, 0.5478], ["C", 0.0, 0.1667, 0.5478], ["Si", 0.1667, 0.5, 0.505], ["Si", 0.3333, 0.8333, 0.505], ["Si", 0.1667, 1.0, 0.505], ["Si", 0.3333, 0.3333, 0.505], ["Si", 0.5, 0.6667, 0.505], ["Si", 0.5, 0.1667, 0.505], ["Si", 0.6667, 0.5, 0.505], ["Si", 0.8333, 0.8333, 0.505], ["Si", 0.6667, 1.0, 0.505], ["Si", 0.8333, 0.3333, 0.505], ["Si", 0.0, 0.6667, 0.505], ["Si", 0.0, 0.1667, 0.505], ["C", 0.1667, 0.6667, 0.4908], ["C", 0.3333, 0.0, 0.4908], ["C", 0.1667, 0.1667, 0.4908], ["C", 0.3333, 0.5, 0.4908], ["C", 0.5, 0.8333, 0.4908], ["C", 0.5, 0.3333, 0.4908], ["C", 0.6667, 0.6667, 0.4908], ["C", 0.8333, 0.0, 0.4908], ["C", 0.6667, 0.1667, 0.4908], ["C", 0.8333, 0.5, 0.4908], ["C", 0.0, 0.8333, 0.4908], ["C", 0.0, 0.3333, 0.4908], ["Si", 0.1667, 0.6667, 0.4482], ["Si", 0.3333, 0.0, 0.4482], ["Si", 0.1667, 0.1667, 0.4482], ["Si", 0.3333, 0.5, 0.4482], ["Si", 0.5, 0.8333, 0.4482], ["Si", 0.5, 0.3333, 0.4482], ["Si", 0.6667, 0.6667, 0.4482], ["Si", 0.8333, 0.0, 0.4482], ["Si", 0.6667, 0.1667, 0.4482], ["Si", 0.8333, 0.5, 0.4482], ["Si", 0.0, 0.8333, 0.4482], ["Si", 0.0, 0.3333, 0.4482], ["C", 1.0, 0.5, 0.4341], ["C", 0.1667, 0.8333, 0.4341], ["C", 0.0, 0.0, 0.4341], ["C", 0.1667, 0.3333, 0.4341], ["C", 0.3333, 0.6667, 0.4341], ["C", 0.3333, 0.1667, 0.4341], ["C", 0.5, 0.5, 0.4341], ["C", 0.6667, 0.8333, 0.4341], ["C", 0.5, 1.0, 0.4341], ["C", 0.6667, 0.3333, 0.4341], ["C", 0.8333, 0.6667, 0.4341], ["C", 0.8333, 0.1667, 0.4341], ["Si", 1.0, 0.5, 0.3913], ["Si", 0.1667, 0.8333, 0.3913], ["Si", 0.0, 0.0, 0.3913], ["Si", 0.1667, 0.3333, 0.3913], ["Si", 0.3333, 0.6667, 0.3913], ["Si", 0.3333, 0.1667, 0.3913], ["Si", 0.5, 0.5, 0.3913], ["Si", 0.6667, 0.8333, 0.3913], ["Si", 0.5, 1.0, 0.3913], ["Si", 0.6667, 0.3333, 0.3913], ["Si", 0.8333, 0.6667, 0.3913], ["Si", 0.8333, 0.1667, 0.3913], ["C", 0.1667, 0.6667, 0.3771], ["C", 0.3333, 0.0, 0.3771], ["C", 0.1667, 0.1667, 0.3771], ["C", 0.3333, 0.5, 0.3771], ["C", 0.5, 0.8333, 0.3771], ["C", 0.5, 0.3333, 0.3771], ["C", 0.6667, 0.6667, 0.3771], ["C", 0.8333, 0.0, 0.3771], ["C", 0.6667, 0.1667, 0.3771], ["C", 0.8333, 0.5, 0.3771], ["C", 0.0, 0.8333, 0.3771], ["C", 0.0, 0.3333, 0.3771], ["H", 0.1667, 0.6667, 0.3529], ["H", 0.3333, 0.0, 0.3529], ["H", 0.1667, 0.1667, 0.3529], ["H", 0.3333, 0.5, 0.3529], ["H", 0.5, 0.8333, 0.3529], ["H", 0.5, 0.3333, 0.3529], ["H", 0.6667, 0.6667, 0.3529], ["H", 0.8333, 0.0, 0.3529], ["H", 0.6667, 0.1667, 0.3529], ["H", 0.8333, 0.5, 0.3529], ["H", 0.0, 0.8333, 0.3529], ["H", 0.0, 0.3333, 0.3529], ["Si", 0.9987, 0.5024, 0.9991], ["Si", 0.1633, 0.8365, 0.0008], ["Si", 0.9977, 0.0022, 0.0026], ["Si", 0.1706, 0.34, 0.998], ["Si", 0.3377, 0.6698, 0.9995], ["Si", 0.3287, 0.1646, 0.9995], ["Si", 0.4978, 0.4995, 0.9986], ["Si", 0.6678, 0.8342, 0.0015], ["Si", 0.5017, 0.9982, 0.9995], ["Si", 0.6704, 0.3364, 0.9991], ["Si", 0.8316, 0.6666, 0.0006], ["Si", 0.8365, 0.1666, 0.0001], ["C", 0.1678, 0.6692, 0.0127], ["C", 0.3341, 0.001, 0.0135], ["C", 0.167, 0.1707, 0.014], ["C", 0.3348, 0.5027, 0.0139], ["C", 0.5008, 0.8339, 0.015], ["C", 0.4988, 0.3321, 0.0125], ["C", 0.6647, 0.6648, 0.0138], ["C", 0.8325, 0.0005, 0.0157], ["C", 0.668, 0.1677, 0.013], ["C", 0.8342, 0.5016, 0.0147], ["C", 0.9975, 0.834, 0.015], ["C", 0.0022, 0.3369, 0.0129], ["Si", 0.1669, 0.6669, 0.0563], ["Si", 0.3338, 0.0003, 0.0565], ["Si", 0.1671, 0.1682, 0.0567], ["Si", 0.3337, 0.5005, 0.0565], ["Si", 0.4999, 0.8332, 0.057], ["Si", 0.4995, 0.3329, 0.0561], ["Si", 0.6658, 0.6657, 0.0567], ["Si", 0.8329, 0.0, 0.0575], ["Si", 0.6669, 0.1668, 0.0562], ["Si", 0.8335, 0.5, 0.0568], ["Si", 0.9991, 0.8329, 0.0573], ["Si", 0.0007, 0.3342, 0.0562], ["C", 0.1667, 0.5, 0.0709], ["C", 0.3333, 0.8333, 0.0709], ["C", 0.1667, 1.0, 0.0709], ["C", 0.3333, 0.3333, 0.0709], ["C", 0.5, 0.6667, 0.0709], ["C", 0.5, 0.1667, 0.0709], ["C", 0.6667, 0.5, 0.0709], ["C", 0.8333, 0.8333, 0.0709], ["C", 0.6667, 1.0, 0.0709], ["C", 0.8333, 0.3333, 0.0709], ["C", 0.0, 0.6667, 0.0709], ["C", 0.0, 0.1667, 0.0709], ["Si", 0.1667, 0.5, 0.1137], ["Si", 0.3333, 0.8333, 0.1137], ["Si", 0.1667, 1.0, 0.1137], ["Si", 0.3333, 0.3333, 0.1137], ["Si", 0.5, 0.6667, 0.1137], ["Si", 0.5, 0.1667, 0.1137], ["Si", 0.6667, 0.5, 0.1137], ["Si", 0.8333, 0.8333, 0.1137], ["Si", 0.6667, 1.0, 0.1137], ["Si", 0.8333, 0.3333, 0.1137], ["Si", 0.0, 0.6667, 0.1137], ["Si", 0.0, 0.1667, 0.1137], ["C", 0.1667, 0.6667, 0.1279], ["C", 0.3333, 0.0, 0.1279], ["C", 0.1667, 0.1667, 0.1279], ["C", 0.3333, 0.5, 0.1279], ["C", 0.5, 0.8333, 0.1279], ["C", 0.5, 0.3333, 0.1279], ["C", 0.6667, 0.6667, 0.1279], ["C", 0.8333, 0.0, 0.1279], ["C", 0.6667, 0.1667, 0.1279], ["C", 0.8333, 0.5, 0.1279], ["C", 0.0, 0.8333, 0.1279], ["C", 0.0, 0.3333, 0.1279], ["Si", 0.1667, 0.6667, 0.1705], ["Si", 0.3333, 0.0, 0.1705], ["Si", 0.1667, 0.1667, 0.1705], ["Si", 0.3333, 0.5, 0.1705], ["Si", 0.5, 0.8333, 0.1705], ["Si", 0.5, 0.3333, 0.1705], ["Si", 0.6667, 0.6667, 0.1705], ["Si", 0.8333, 0.0, 0.1705], ["Si", 0.6667, 0.1667, 0.1705], ["Si", 0.8333, 0.5, 0.1705], ["Si", 0.0, 0.8333, 0.1705], ["Si", 0.0, 0.3333, 0.1705], ["C", 1.0, 0.5, 0.1846], ["C", 0.1667, 0.8333, 0.1846], ["C", 0.0, 0.0, 0.1846], ["C", 0.1667, 0.3333, 0.1846], ["C", 0.3333, 0.6667, 0.1846], ["C", 0.3333, 0.1667, 0.1846], ["C", 0.5, 0.5, 0.1846], ["C", 0.6667, 0.8333, 0.1846], ["C", 0.5, 1.0, 0.1846], ["C", 0.6667, 0.3333, 0.1846], ["C", 0.8333, 0.6667, 0.1846], ["C", 0.8333, 0.1667, 0.1846], ["Si", 1.0, 0.5, 0.2274], ["Si", 0.1667, 0.8333, 0.2274], ["Si", 0.0, 0.0, 0.2274], ["Si", 0.1667, 0.3333, 0.2274], ["Si", 0.3333, 0.6667, 0.2274], ["Si", 0.3333, 0.1667, 0.2274], ["Si", 0.5, 0.5, 0.2274], ["Si", 0.6667, 0.8333, 0.2274], ["Si", 0.5, 1.0, 0.2274], ["Si", 0.6667, 0.3333, 0.2274], ["Si", 0.8333, 0.6667, 0.2274], ["Si", 0.8333, 0.1667, 0.2274], ["C", 0.1667, 0.6667, 0.2416], ["C", 0.3333, 0.0, 0.2416], ["C", 0.1667, 0.1667, 0.2416], ["C", 0.3333, 0.5, 0.2416], ["C", 0.5, 0.8333, 0.2416], ["C", 0.5, 0.3333, 0.2416], ["C", 0.6667, 0.6667, 0.2416], ["C", 0.8333, 0.0, 0.2416], ["C", 0.6667, 0.1667, 0.2416], ["C", 0.8333, 0.5, 0.2416], ["C", 0.0, 0.8333, 0.2416], ["C", 0.0, 0.3333, 0.2416], ["H", 0.1667, 0.6667, 0.2658], ["H", 0.3333, 0.0, 0.2658], ["H", 0.1667, 0.1667, 0.2658], ["H", 0.3333, 0.5, 0.2658], ["H", 0.5, 0.8333, 0.2658], ["H", 0.5, 0.3333, 0.2658], ["H", 0.6667, 0.6667, 0.2658], ["H", 0.8333, 0.0, 0.2658], ["H", 0.6667, 0.1667, 0.2658], ["H", 0.8333, 0.5, 0.2658], ["H", 0.0, 0.8333, 0.2658], ["H", 0.0, 0.3333, 0.2658], ["O", 0.6574, 0.5715, 0.7731], ["Ti", 0.5401, 0.8542, 0.9387], ["O", 0.5236, 0.1226, 0.8676], ["O", 0.9589, 0.1601, 0.7077], ["O", 0.2319, 0.9562, 0.9081], ["Ti", 0.8619, 0.6723, 0.7617], ["O", 0.1142, 0.8669, 0.7013], ["O", 0.1485, 0.8487, 0.9637], ["O", 0.2373, 0.1913, 0.7119], ["Ti", 0.8945, 0.428, 0.8214], ["O", 0.6089, 0.8774, 0.862], ["O", 0.8244, 0.6188, 0.7245], ["Ti", 0.28, 0.0593, 0.6949], ["O", 0.7351, 0.2921, 0.7208], ["Ca", 0.2905, 0.6805, 0.8096], ["O", 0.6359, 0.7334, 0.8168], ["O", 0.6483, 0.9434, 0.7696], ["Ca", 0.992, 0.4229, 0.7498], ["Ca", 0.1884, 0.7075, 0.9306], ["O", 0.0656, 0.7864, 0.7678], ["O", 0.5328, 0.2614, 0.7699], ["O", 0.3045, 0.1273, 0.6563], ["Ti", 0.7736, 0.094, 0.7976], ["O", 0.0567, 0.607, 0.7114], ["Ca", 0.5182, 0.0511, 0.7486], ["O", 0.9685, 0.6487, 0.9098], ["O", 0.9385, 0.8875, 0.8349], ["Ti", 0.1461, 0.9956, 0.9403], ["O", 0.8249, 0.8885, 0.7077], ["O", 0.8381, 0.057, 0.8315], ["O", 0.0083, 0.9938, 0.9124], ["O", 0.3796, 0.5873, 0.8495], ["Ti", 0.1475, 0.2834, 0.697], ["O", 0.5537, 0.4195, 0.8573], ["Ti", 0.369, 0.4148, 0.8556], ["O", 0.356, 0.8089, 0.7127], ["O", 0.1915, 0.361, 0.9612], ["Ti", 0.4383, 0.7462, 0.8777], ["O", 0.7374, 0.2358, 0.8094], ["O", 0.6711, 0.8396, 0.9648], ["O", 0.1634, 0.8106, 0.6528], ["Ti", 0.8064, 0.9973, 0.738], ["O", 0.8122, 0.1557, 0.6565], ["Ca", 0.1042, 0.1237, 0.8283], ["O", 0.9249, 0.3587, 0.8586], ["Ti", 0.1744, 0.7784, 0.7315], ["O", 0.6844, 0.3538, 0.9625], ["Ti", 0.6598, 0.3967, 0.7444], ["Ti", 0.2244, 0.9675, 0.7806], ["Ti", 0.8872, 0.0573, 0.9338], ["O", 0.1638, 0.2984, 0.8627], ["O", 0.4839, 0.4886, 0.9613], ["O", 0.2885, 0.988, 0.7413], ["Ti", 0.3451, 0.6302, 0.7335], ["O", 0.7112, 0.4312, 0.907], ["O", 0.8293, 0.66, 0.9634], ["Ca", 0.6537, 0.6149, 0.6907], ["O", 0.9979, 0.0053, 0.9655], ["O", 0.0608, 0.4799, 0.8043], ["Ti", 0.8401, 0.0042, 0.6762], ["O", 0.9933, 0.5163, 0.9617], ["O", 0.9845, 0.0044, 0.6548], ["O", 0.6678, 0.8437, 0.6562], ["O", 0.503, 0.9796, 0.9627], ["O", 0.3525, 0.6769, 0.962], ["Ti", 0.0666, 0.3654, 0.8843], ["Ti", 0.6281, 0.7224, 0.7775], ["O", 0.161, 0.3272, 0.6573], ["O", 0.9471, 0.2137, 0.907], ["O", 0.3469, 0.3361, 0.8192], ["O", 0.7099, 0.9751, 0.9161], ["O", 0.8497, 0.6689, 0.6565], ["O", 0.3813, 0.9706, 0.7961], ["O", 0.3582, 0.6923, 0.6554], ["Ca", 0.7311, 0.1233, 0.8758], ["O", 0.5101, 0.701, 0.7092], ["Ca", 0.3615, 0.3366, 0.7634], ["O", 0.8589, 0.559, 0.8414], ["Ca", 0.484, 0.2103, 0.8227], ["O", 0.2233, 0.6659, 0.7582], ["O", 0.8512, 0.1547, 0.9639], ["Ti", 0.3471, 0.9707, 0.873], ["O", 0.3048, 0.7911, 0.8556], ["Ti", 0.4856, 0.8248, 0.6816], ["O", 0.5166, 0.9921, 0.6561], ["O", 0.5345, 0.422, 0.724], ["Ca", 0.4979, 0.303, 0.9307], ["Ti", 0.7615, 0.8413, 0.8462], ["O", 0.6674, 0.3116, 0.6564], ["O", 0.7563, 0.7157, 0.8764], ["Ti", 0.342, 0.4921, 0.9339], ["Ti", 0.8493, 0.5328, 0.9395], ["O", 0.6709, 0.0102, 0.7071], ["O", 0.498, 0.4958, 0.6563], ["O", 0.0016, 0.5214, 0.655], ["O", 0.4739, 0.1177, 0.7006], ["O", 0.2117, 0.4355, 0.7248], ["O", 0.9045, 0.162, 0.7667], ["O", 0.3062, 0.1478, 0.9615], ["O", 0.2445, 0.0224, 0.8482], ["O", 0.1968, 0.1151, 0.7835], ["Ti", 0.6578, 0.184, 0.6851], ["Ti", 0.7305, 0.5328, 0.8724], ["O", 0.8181, 0.8454, 0.7626], ["O", 0.4858, 0.6786, 0.9135], ["O", 0.419, 0.869, 0.9067], ["O", 0.8449, 0.4934, 0.7738], ["Ti", 0.0136, 0.6774, 0.676], ["Ca", 0.0207, 0.8368, 0.8772], ["O", 0.1968, 0.5193, 0.9066], ["O", 0.3665, 0.3879, 0.9051], ["O", 0.4275, 0.6152, 0.7687]]}, "definitions": "The barrier for holes is the channel's valence edge less the insulator's, and that for electrons is the insulator's conduction edge less the channel's. By our own rule, the glass's valence edge passes over one filled level for every 20 anions, which in oxides usually puts it 0.2 to 0.7 eV under the highest, and with nitrogen can put it further. Its conduction edge passes over up to as many empty levels that are spread over fewer than ten atoms.", "run_times": ["r²SCAN and HSE06 on the channel's crystal (8 atoms): 8 s on 16 vCPUs (Intel Xeon).", "melt, quench and vibrations of the glass with PET-MAD, 6 runs (108 atoms): 1,785 to 2,761 s each on 4 vCPUs (AMD EPYC).", "r²SCAN relaxation of the glass in the DFT code, 6 runs (108 atoms): 298 to 961 s each on 16 vCPUs (Intel Xeon).", "levels of the glass in the DFT code, once with HSE06 and twice with dielectric-dependent PBE0, 6 runs (108 atoms): 415 to 753 s each on 16 vCPUs (Intel Xeon).", "melt and quench of the insulator on the channel with PET-MAD, 10 runs (280 atoms): 1,020 to 1,749 s each on 16 vCPUs (AMD EPYC, Intel Xeon).", "r²SCAN relaxation of the stack in the DFT code, 10 runs (376 atoms): 242 to 512 s each on 16 vCPUs (Intel Xeon)."]}